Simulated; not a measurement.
{"formula": "V2WAl", "space_group": "Ama2", "property": "magnetic moments under pressure", "method": {"name": "r²SCAN, from cells of slightly less and more volume with the shape and atoms relaxed, at 0 K", "program": "dft", "known_error": "In our tests of r²SCAN on three strongly magnetic metals, the net moment's fall with pressure was within 12% of the measured one in two of them, but three times too small in YFe₂, and in 29 crystals whose d ln m/d ln V was 1 or more, another meta-GGA found no magnetic order in half, and typically differed by a factor of two in the rest."}, "notes": ["The values leave out spin–orbit coupling."], "caution": "The crystal's structure or ground state is in some doubt; see the notes after the results.", "structure": {"cell": {"a": 4.807, "b": 6.825, "c": 6.95}, "sites": [["V", "4a", 0, 0, 0], ["V", "4b", 0.25, 0.1327, 0.3894], ["W", "4b", 0.25, 0.374, 0.1315], ["Al", "4b", 0.25, 0.257, 0.7573]], "relaxed_in": "r²SCAN", "starting_structure": "a calculated one from the Open Quantum Materials Database"}, "values": {"log_moment_slope_with_log_volume": 3.16, "hydrostatic_bulk_modulus_GPa": 196}, "ground_state": {"method": "r²SCAN", "program": "dft", "energy_above_hull_meV_per_atom": 71, "magnetic_order": "ferromagnetic"}, "notes_on_the_results": {"notes": ["With 2% less and more volume (steps of 0.02 in ln V), and the shape and atoms relaxed, in the same magnetic order, the pressure changes by +4.11 and −3.75 GPa, which is a bulk modulus of 196 GPa. Each 1% of volume changes a by 0.32%, b by 0.32% and c by 0.36%.", "The integral of the spin density's size, which is 0.27 μB per atom, changes by −5.51% when squeezed and by +7.13% when stretched, so d ln m/d ln V is 3.16. The net moment changes by −0.023 and +0.029 μB per formula unit.", "The remaining notes are on the crystal's structure and ground state.", "DFT often gives a metal weak moments that the real one lacks, so this one's may not be real."]}, "run_times": {"this_property": ["r²SCAN relaxation in a fixed cell, 8 runs (8 atoms, 800 k-points, spin-polarised): from 41 s (3 steps) to 2.4 min (4 steps) on 16 vCPUs, summing to 10 min."]}}